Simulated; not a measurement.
{"formula": "K2TeI6", "space_group": "P2_1/c", "property": "orbital make-up of the electronic states", "method": {"name": "r²SCAN+rVV10, with Löwdin's projections of the states", "program": "our DFT code", "known_error": "In our tests on 61 crystals, our DFT code and VASP agreed within 0.05 eV on a centre and 1 point on a share nine times in ten, but another choice of orbitals often changes a share by 10 to 60% of itself, and typically moves a centre by 0.1 eV, or by 0.3 for an early metal's d and 0.7 for a metal's p."}, "notes": ["Our DFT code projects the states on free atoms' orbitals, made orthogonal by Löwdin's method, and our own script averages over energy, so counts and shares are approximate.", "A shell's centre is the mean energy of the middle 80% of its filled states, over all its element's atoms, and its marks are the means around their 10% and 90% points. Its count includes its share of the bonds, so a formally empty shell has one too.", "Energies are from the valence-band top, and states are counted down to −17 eV. A shell may have gaps between its marks, so its centre is a mean and needn't be a level. Weight in a distant band can pull a mark far out, and the centre too.", "The shares of the highest filled and the lowest empty state are means over any states that are degenerate with them. Those within 0.3 eV can differ, since a flatter band nearby can outweigh that state.", "The rest of the states lies in shells that aren't named, such as most elements' outer s, or in no orbital, as between the atoms. Most metals' empty p shells aren't projected on, so their neighbours' counts and shares take in part of that weight.", "These states are calculated without spin–orbit coupling, which would split I 5p and Te 5p.", "The remaining notes are on the crystal's structure and ground state.", "The gap of a halide in r²SCAN+rVV10 is typically 25 to 35% too narrow, by our tests.", "With spin–orbit coupling a gap in r²SCAN+rVV10 is usually too narrow, so it needn't be nearer the real one than the gap without."], "caution": "The crystal's structure or ground state is in some doubt; see the notes after the results.", "values": {"filled_shells": {"K 3p": {"electrons_per_atom": 6.0, "centre_eV": -12.85, "lower_mark_eV": -12.9, "upper_mark_eV": -12.8}, "Te 5s": {"electrons_per_atom": 2.0, "centre_eV": -11.29, "lower_mark_eV": -13.4, "upper_mark_eV": -3.8}, "Te 5p": {"electrons_per_atom": 3.2, "centre_eV": null, "lower_mark_eV": null, "upper_mark_eV": -3.3}, "I 5p": {"electrons_per_atom": 5.4, "centre_eV": -1.24, "lower_mark_eV": -3.2, "upper_mark_eV": -0.4}}, "shares_within_0.3_eV_of_the_valence_band_top_percent": {"I 5p": 91, "Te 5s": 8, "the rest": 1}, "shares_within_0.3_eV_of_the_conduction_band_bottom_percent": {"I 5p": 48, "Te 5p": 45, "the rest": 7}, "shares_of_the_highest_filled_state_percent": {"I 5p": 90, "Te 5s": 9, "the rest": 1}, "shares_of_the_lowest_empty_state_percent": {"I 5p": 47, "Te 5p": 46, "the rest": 7}}, "structure": {"cell": {"a": 7.889, "b": 8.269, "c": 13.759, "beta": 124.45}, "sites": [["K", "4e", 0.2818, 0.0854, 0.7532], ["Te", "2a", 0, 0, 0], ["I", "4e", 0.1636, 0.0047, 0.2533], ["I", "4e", 0.2307, 0.6976, 0.0382], ["I", "4e", 0.3529, 0.1968, 0.0466]], "relaxed_in": "r²SCAN+rVV10", "starting_structure": "a calculated one from the Materials Project"}, "ground_state": {"method": "r²SCAN+rVV10", "program": "our DFT code", "energy_above_hull_meV_per_atom": 0, "magnetic_order": "none"}, "notes_on_the_results": {"notes": ["Part of Te 5p lies far down, among the s bands, which pull its lower mark down to −9.0 eV, and can pull its centre too, which comes out at −4.25 eV, so neither is given as a value.", "The highest energy at which K 3p holds most of the states is −12.76 eV, and the next band begins 0.80 eV above that.", "The remaining notes are on the crystal's structure and ground state.", "Only estimates put some other structures of this formula higher, so one may still be lower. They rest partly on a stored DFT result in our DFT code's r²SCAN, shifted by a fit to the scale of our DFT code's r²SCAN+rVV10, and partly on a structure that a learned potential relaxed, and DFT didn't.", "The ground state's band edges weren't searched for again with spin–orbit coupling, so its gap with that may be too wide."]}, "run_times": {"this_property": ["Our DFT code, r²SCAN+rVV10 single point with density of states (18 atoms, 36 k-points, 245-point k-mesh for the density of states): 83 s on 16 vCPUs (AMD EPYC)."]}}